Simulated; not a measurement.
{"formula": "TlHgSbS3", "space_group": "P2_1/m", "property": "effective masses", "method": {"name": "r²SCAN+rVV10 without spin–orbit coupling or phonons, as the bare bands' conductivity masses, averaged over each edge's carriers at 300 K", "program": "The DFT code and BoltzTraP2 26.3.1", "known_error": "In our tests against HSE06 with spin–orbit coupling, r²SCAN's mean masses were 8% off for the electrons of 12 semiconductors and 13% off for the holes of nine, which were mostly too light."}, "notes": ["A carrier's mass is the harmonic mean over directions.", "The distance to the next band is the least at one k-point, among the states within 0.1 eV of the edge.", "Spin–orbit coupling on its heavy atoms can change the masses markedly.", "The remaining notes are on the crystal's structure and ground state.", "Without spin–orbit coupling, a narrow gap in r²SCAN+rVV10 of a compound of Sb, Te, Hg or Tl can be too wide as well as too narrow."], "caution": "The crystal's structure or ground state is in some doubt; see the notes after the results.", "values": {"electron_mass_mₑ": 0.36, "electron_masses_by_direction_mₑ": {"along b": 0.15, "at 15° from the normal to the ab plane": 1.0, "at 15° from a": 1.7}, "electron_density_of_states_mass_mₑ": 0.8, "effective_density_of_conduction_states_at_300_K_per_cm3": 1.8e+19, "conduction_bottom_at": "Γ", "distance_to_the_next_conduction_band_eV": 0.41, "hole_mass_mₑ": 0.68, "hole_masses_by_direction_mₑ": {"at 15° from [101]": 0.48, "along b": 0.62, "at 23° from the normal to the bc plane": 1.3}, "hole_density_of_states_mass_mₑ": 0.71, "effective_density_of_valence_states_at_300_K_per_cm3": 1.5e+19, "valence_top_at": "Γ", "distance_to_the_next_valence_band_eV": 0.28}, "structure": {"cell": {"a": 7.852, "b": 3.972, "c": 10.009, "beta": 88.87}, "sites": [["Tl", "2e", 0.0306, 0.25, 0.1715], ["Hg", "2e", 0.2118, 0.25, 0.5241], ["Sb", "2e", 0.5102, 0.25, 0.172], ["S", "2e", 0.2708, 0.25, 0.7644], ["S", "2e", 0.6732, 0.25, 0.9583], ["S", "2e", 0.8066, 0.25, 0.6251]], "relaxed_in": "r²SCAN+rVV10", "starting_structure": "a calculated one from the Alexandria database"}, "ground_state": {"method": "r²SCAN+rVV10", "program": "dft", "energy_above_hull_meV_per_atom": 66, "magnetic_order": "none"}, "notes_on_the_results": {"notes": ["The remaining notes are on the crystal's structure and ground state.", "The crystal's relaxation moved far from the starting structure."]}, "run_times": {"this_property": ["r²SCAN+rVV10 single point with band energies, 6 runs (12 atoms, 36 k-points): from 9 s (bands at 52 k-points) to 21 s (bands at 257 k-points) on 16 vCPUs (Intel Xeon), summing to 97 s.", "r²SCAN+rVV10 single point with band energies (12 atoms, 36 k-points, bands at 1 k-point): 11 s on 4 vCPUs (Intel Xeon).", "BoltzTraP2, band interpolation and Boltzmann transport (12 atoms, 5 bands, 799 irreducible k-points): 33 s on 4 vCPUs (Intel Xeon).", "Together these used 29 vCPU-minutes."]}}